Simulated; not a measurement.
{"formula": "H9Si3N", "space_group": "P-1", "property": "Bader charges", "method": {"name": "r²SCAN+rVV10, with Bader's analysis of the density", "program": "our DFT code", "known_error": "In our tests on over 100 crystals, our DFT code's and VASP's mean charges of an element differed by 0.01 e in the median, and by about 0.3 e at most, in perchlorates, where our DFT code's match a calculation with all the electrons."}, "notes": ["A Bader charge is not an oxidation state: in a salt it's usually smaller, and in an alloy it also counts how the atoms share the space.", "Our own script averages the atoms' charges, and gives any maximum of the density on a bond between two like atoms of a non-metal or metalloid to those atoms.", "The remaining notes are on the crystal's structure and ground state.", "In a crystal of molecules, the gap in r²SCAN+rVV10 was typically 35 to 45% narrower than by G₀W₀ in our tests."], "structure": {"cell": {"a": 6.681, "b": 6.782, "c": 7.748, "alpha": 93.28, "beta": 99.69, "gamma": 119.57}, "sites": [["N", "2i", -0.0008, 0.0148, 0.2515], ["H", "2i", 0.1306, 0.6804, 0.7465], ["H", "2i", 0.2241, 0.4211, 0.148], ["H", "2i", 0.1916, 0.7932, 0.4151], ["H", "2i", 0.1823, 0.7955, 0.1047], ["H", "2i", 0.2367, 0.4231, 0.46], ["H", "2i", 0.3102, 0.4221, 0.8103], ["H", "2i", 0.4153, 0.1765, 0.6573], ["H", "2i", 0.4257, 0.1822, 0.9689], ["H", "2i", 0.4464, 0.148, 0.3151], ["Si", "2i", 0.086, 0.3037, 0.28], ["Si", "2i", 0.2107, 0.9346, 0.2719], ["Si", "2i", 0.2976, 0.1969, 0.7985]], "relaxed_in": "r²SCAN+rVV10", "starting_structure": "a measured one from the Crystallography Open Database"}, "values": {"mean_charges_e": {"N": -2.4, "H": -0.69, "Si": 2.88}, "mean_basin_volumes_Å3": {"N": 19.1, "H": 12.6, "Si": 5.3}}, "ground_state": {"method": "r²SCAN+rVV10", "program": "our DFT code", "energy_above_hull_meV_per_atom": 28, "magnetic_order": "none"}, "notes_on_the_results": {"notes": ["The remaining notes are on the crystal's structure and ground state.", "Its volume ends 9% smaller than in the measured structure from which it began. The calculation leaves out thermal and zero-point expansion."]}, "run_times": {"this_property": ["Our DFT code, r²SCAN+rVV10 single point with Bader charges (26 atoms, 144 k-points): 14 s on 16 vCPUs (AMD EPYC)."]}}